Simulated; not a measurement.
{"formula": "CoNi2Pt", "space_group": "Cm", "property": "magnetic ground state among collinear orders", "method": {"name": "r²SCAN", "program": "dft", "known_error": "On metals of V to Ni other than oxides and halides in our tests, it told rightly whether a magnet has a net moment or is an antiferromagnet in 82 of 96, made strong magnets' net moments 14% too large on average, and gave moments to 13 of 22 that have no magnetic order. Its competing phases and elements may have used any of our builds. Put on one zero, their energies agreed within 0.13 meV per atom in nine of ten, but about one magnetic run in fifty ended in another state."}, "notes": ["The moments are spins alone, and a site's is that within a sphere whose radius is about 0.4 of its atom's shortest bond.", "A label such as Ni1 counts that element's sites, in the structure's order.", "The values with spin–orbit coupling rest on a further run, with no atom moved and the spins started along c. All the others leave it out.", "Moments that are too large can reverse the polarisation's sign, as they do in iron.", "r²SCAN puts the magnetic metals Cr, Fe and Co too low in energy beside many of their compounds, so one that has been made can seem unstable, most of all where that element is among its competing phases.", "In our tests r²SCAN made most magnetic metals' net moments too large, a few by over half. A weak moment can be several times too large, and even a large one may not be real."], "caution": "Some of these results are doubtful; see the notes after them.", "values": {"magnetic_order": "ferromagnetic", "kind_of_order_is_decided_in_this_method": true, "net_moment_μB_per_formula_unit": 3.76, "magnetisation_T": 0.91, "site_moments_μB": {"Co": 2.07, "Ni1": 0.8, "Ni2": 0.85, "Pt": 0.34}, "spin_polarisation_at_fermi_level_percent": -69, "with_spin_orbit": {"sizes_of_spin_moments_μB": {"Co": 2.06, "Ni": 0.82, "Pt": 0.34}, "net_spin_moment_μB_per_formula_unit": 3.73}, "without_it_on_the_same_k_points": {"sizes_of_spin_moments_μB": {"Co": 2.07, "Ni": 0.83, "Pt": 0.34}, "net_spin_moment_μB_per_formula_unit": 3.76}, "list_of_orders": [{"order": "parallel spins", "energy_meV_per_magnetic_atom": 0}, {"order": "spins opposed in none of the Co–Ni2 pairs at 2.48 Å, none of the Ni1–Ni2 pairs at 2.53 Å and all of the Co–Ni2 pairs at 2.65 Å", "energy_meV_per_magnetic_atom": 70}, {"order": "spins opposed in none of the Co–Ni2 pairs at 2.48 Å, 2/3 of the Ni1–Ni2 pairs at 2.53 Å and none of the Co–Ni2 pairs at 2.65 Å (0.4 to 0.7 μB on Ni)", "energy_meV_per_magnetic_atom": 86}]}, "structure": {"cell": {"a": 8.457, "b": 2.614, "c": 4.418, "beta": 100.3}, "sites": [["Co", "2a", 0, 0, 0], ["Ni", "2a", 0.2522, 0, 0.7582], ["Ni", "2a", 0.5043, 0, 0.5249], ["Pt", "2a", 0.7519, 0, 0.2604]], "relaxed_in": "r²SCAN", "starting_structure": "a calculated one from the Alexandria database"}, "ground_state": {"method": "r²SCAN", "program": "dft", "energy_above_hull_meV_per_atom": 54}, "notes_on_the_results": {"notes": ["By their coarse meshes of k-points, the list's energies can be several meV off.", "The polarisation is averaged over about 0.1 eV, and is negative since it favours the minority spin.", "Another structure of this formula, one from Alexandria in space group I-4m2, lies 35 meV per atom below the crystal.", "This is the lowest state found from 23 collinear starts. The list's distances and energies, per Co or Ni atom, are from rougher runs with fewer k-points, on the structure relaxed from parallel spins. With the two compared states relaxed and with the full k-points, the best other state lies 68 meV per Co or Ni atom higher. The list leaves out further states, from +101 up."]}}